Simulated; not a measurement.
{"formula": "CsCuHfSe2S", "space_group": "Cmcm", "property": "band gap", "method": {"name": "HSE06, without phonons or spin–orbit coupling, but for the values that name the coupling", "program": "dft", "known_error": "In our tests on nine compounds of Cu with an early transition metal, HSE06 was usually too wide, by 0.3 eV on average, and in two such oxides of Ag it was within 0.25."}, "notes": ["The change that spin–orbit coupling makes to the gap is from HSE06 made self-consistent with it.", "Coordinates of k are in the reciprocal axes of the conventional cell."], "structure": {"cell": {"a": 3.836, "b": 15.682, "c": 9.915}, "sites": [["Cs", "4c", 0, 0.2624, 0.25], ["Cu", "4c", 0, 0.5329, 0.25], ["Hf", "4a", 0, 0, 0], ["Se", "8f", 0, 0.3837, 0.5473], ["S", "4c", 0, 0.9501, 0.25]], "relaxed_in": "r²SCAN+rVV10", "starting_structure": "a calculated one from the Open Quantum Materials Database"}, "values": {"band_gap_eV": 1.35, "gap_type": "direct", "valence_top_at": "Γ", "conduction_bottom_at": "Γ", "least_direct_gap_eV": 1.35, "band_gap_with_spin_orbit_eV": 1.32, "least_direct_gap_with_spin_orbit_eV": 1.32}, "ground_state": {"method": "r²SCAN+rVV10", "program": "dft", "energy_above_hull_meV_per_atom": 0, "band_gap_eV": 0.75, "band_gap_with_spin_orbit_eV": 0.74, "magnetic_order": "none"}, "notes_on_the_results": {"notes": ["The conduction bands are as low at the zone-boundary point k = (0, 1, 0), to within 0.01 eV."]}, "run_times": {"this_property": ["HSE06 single point with band energies (12 atoms, 81 k-points, bands at 5 k-points): 57 s on 16 vCPUs (Intel Xeon).", "HSE06 single point (12 atoms, 20 k-points): 15 s on 16 vCPUs (Intel Xeon).", "HSE06+SOC single point (12 atoms, 20 k-points): 2.2 min on 16 vCPUs (Intel Xeon).", "Together these used 54 vCPU-minutes."]}}